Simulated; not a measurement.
{"formula": "CaB4O7", "space_group": "Pmn2_1", "property": "point defect", "of": {"defect": "interstitial O"}, "method": {"name": "HSE06 supercell at one k-point, with the atoms held where r²SCAN left them after a search in PBEsol, and corrected for its size", "program": "VASP 6.6.1, with our DFT code for the band gap and the permittivities, and pydefect 0.10.1 for the correction"}, "notes": ["Charges from +2 to −2 were calculated, in a supercell of 120 atoms whose images lie 9.5 Å apart. There, at one mean-value k-point, away from Γ, VASP relaxed 16 defect structures with PBEsol, and then, with r²SCAN, the best at each charge that the defect held. A relaxation stops, often at its first step in the second functional, once it is predicted to gain under 4 meV more in the first or 8 meV in the second, and that gain is counted. One that runs out of steps may have up to 50 meV left. The size correction (after Kumagai and Oba) uses a static permittivity of 9.9 to 13.5 by axis.", "Each charge's spin was chosen at a k-point that splits degenerate levels, and in PBEsol unless another came close there, so a higher one may be the true one. Only its likeliest places were calculated, so a lower one may have been missed. Only the nearest neighbours are listed, so longer bonds may be left out.", "The remaining notes are on the crystal's structure and ground state.", "A real form can lie above another if it is made at high pressure or temperature. DFT can also misrank two forms, as r²SCAN puts rutile above anatase, and hcp Co above bcc.", "The gap in r²SCAN is typically 20 to 30% too narrow, by our tests."], "caution": "Some of these results are doubtful; see the notes after them.", "values": {"host_band_gap_eV": 8.59, "stable_charges": null, "transition_levels": [{"charges": "+2/+1", "above_valence_band_eV": null, "below_conduction_band_eV": null}, {"charges": "+1/0", "above_valence_band_eV": 1.29, "below_conduction_band_eV": 7.3}, {"charges": "0/-1", "above_valence_band_eV": 4.28, "below_conduction_band_eV": 4.3}, {"charges": "-1/-2", "above_valence_band_eV": 4.37, "below_conduction_band_eV": 4.22}]}, "structure": {"cell": {"a": 10.583, "b": 4.367, "c": 4.192}, "sites": [["Ca", "2a", 0, 0.1955, 0], ["B", "4b", 0.1206, 0.6731, 0.4933], ["B", "4b", 0.2493, 0.8218, 0.0164], ["O", "2a", 0, 0.7831, 0.6033], ["O", "4b", 0.1336, 0.7229, 0.1529], ["O", "4b", 0.1378, 0.3522, 0.5704], ["O", "4b", 0.2251, 0.8629, 0.6571]], "relaxed_in": "r²SCAN", "starting_structure": "a calculated one from the Materials Project"}, "ground_state": {"method": "r²SCAN", "program": "our DFT code", "energy_above_hull_meV_per_atom": 6, "magnetic_order": "none"}, "notes_on_the_results": {"notes": ["VASP then ran HSE06 on five of the defect's structures and on the perfect cell, with the atoms held. Those are the states that were stable in r²SCAN or might become so, and the hybrid hasn't tested any other charge. The valence-band top is the perfect cell's highest level, moved by r²SCAN's step from its k-point to the true top, and the gap of 8.6 eV is HSE06's by our DFT code.", "The study in r²SCAN has these doubts. At a charge of +2, but for the move of the valence-band top to HSE06's, holes are bound hardly more deeply than in the perfect crystal, if at all, and may lie on the host. So that charge isn't counted. Whether a charge more positive than +1 is stable isn't known, since that turns on an energy that this method can't give. The hybrid ran only on its structures, so a level beside a charge of +2 isn't settled here either.", "As the Fermi level rises through the gap, the defect's charge seems to go from +2 to +1, then 0, then −1, then −2. (+2/+1) isn't settled, and came out 0.26 eV above the valence-band top and 8.33 eV below the conduction-band bottom. (+1/0) lies 1.29 eV above the valence-band top and 7.30 eV below the conduction-band bottom. (0/−1) lies 4.28 eV above the valence-band top and 4.30 eV below the conduction-band bottom. (−1/−2) lies 4.37 eV above the valence-band top and 4.22 eV below the conduction-band bottom.", "Counting from the valence-band top, the study from r²SCAN's energies, in the same gap, has (+2/+1) at 0.61 eV; (+1/0) at 1.61 eV; (0/−1) at 4.15 eV; (−1/−2) at 4.47 eV. Not all of that study's levels are settled.", "At a charge of −2, it has 2 B at 1.45 Å and 1 Ca at 2.11 Å. At a charge of −1, with one unpaired electron and 76% of the atoms' spin on one O, it has 3 O at 2.01 to 2.35 Å, 2 Ca at 2.07 to 2.18 Å and 1 B at 2.36 Å. At a charge of 0, it has 1 O at 1.44 Å. At a charge of +1, with one unpaired electron and 81% of the atoms' spin on two O, it has 1 O at 1.44 Å. At a charge of +2, it has 1 O at 1.46 Å.", "At a charge of +1, HSE06 leaves a force of 1.1 eV/Å, net of any in the perfect cell, on an atom, so that state might gain up to some tenths of an eV by relaxing.", "That near the valence-band top, and at so high a charge, (+2/+1) may not lie in the gap at all, given the error of the correction for the cell's size.", "The charge −1 is stable by only 0.04 eV, which is within this method's error, so it may not be stable at all. HSE06 often makes so wide a gap too narrow, by a few tenths of an eV or, in the widest, by over 2 eV, so levels may lie further from one edge or both than is given, and one just inside the true gap may be missed.", "The remaining notes are on the crystal's structure and ground state.", "The crystal lies 6 meV per atom above another structure of this formula, one from the Materials Project in space group P2_1/c."], "on_the_method": {"known_error": "This sort of defect wasn't checked systematically, but donors' levels deeper than 0.1 eV were 0.3 eV from measured ones on average, and anion vacancies' 0.5 eV."}}, "run_times": {"this_property": ["Our DFT code, r²SCAN single point (24 atoms, 60 k-points): 12 s on 4 vCPUs (AMD EPYC).", "Our DFT code, HSE06 single point with band energies (24 atoms, 36 k-points, bands at 2 k-points): 41 s on 16 vCPUs (AMD EPYC).", "Our DFT code, r²SCAN single point with band energies (24 atoms, 147 k-points, bands at 4 k-points): 20 s on 4 vCPUs (AMD EPYC).", "Our DFT code, r²SCAN DFPT Γ-point phonons, permittivity and Born charges with their ground state (24 atoms, 60 k-points, further k-points of its own for the field's response): 46 s on 16 vCPUs (AMD EPYC).", "pydefect, finite-size charge corrections, 19 runs: 2 to 3 s each on 4 vCPUs (AMD EPYC), summing to 46 s.", "Its runs, timed or not, include those on the perfect crystal, and the semilocal search for the defect's structures."]}}